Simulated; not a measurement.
{"formula": "Ta5Nb6Pt", "space_group": "Immm", "property": "electric field gradients and quadrupole couplings", "method": {"name": "r²SCAN", "program": "dft", "known_error": "These runs use's own PAW data, which differ from the ground state's."}, "notes": ["The gradients are for atoms at rest. Vzz is the tensor's principal value of largest size. A coupling is the size of eQVzz/h, for the isotope's tabulated quadrupole moment Q (Stone, IAEA, INDC(NDS)-0833, 2021). A site's number counts its element's sites in the structure's order.", "Spin–orbit coupling is left out, which can move the gradients at and beside Ta and Pt. In our tests it moved some heavy elements' by next to nothing, and Bi's in Bi₂Se₃ by over half.", "We haven't compared a gradient at Pt with measurement, so the known error doesn't cover it."], "caution": "Some of these results are doubtful; see the notes after them.", "structure": {"cell": {"a": 4.691, "b": 6.57, "c": 13.783}, "sites": [["Ta", "2a", 0, 0, 0], ["Ta", "4i", 0, 0, 0.3325], ["Ta", "4j", 0.5, 0, 0.1652], ["Nb", "4h", 0, 0.2504, 0.5], ["Nb", "8l", 0, 0.2491, 0.167], ["Pt", "2d", 0.5, 0, 0.5]], "relaxed_in": "r²SCAN", "starting_structure": "a calculated one from the Alexandria database"}, "values": {"sites": {"Ta1": {"Vzz_1e21_V_per_m2": 27.9, "asymmetry": 0.15, "isotope": "181Ta", "quadrupole_coupling_size_MHz": 2138, "highest_NQR_line_MHz": 457}, "Ta2": {"Vzz_1e21_V_per_m2": -15.2, "asymmetry": 0.4, "isotope": "181Ta", "quadrupole_coupling_size_MHz": 1162, "highest_NQR_line_MHz": 245}, "Ta3": {"Vzz_1e21_V_per_m2": null}, "Nb1": {"Vzz_1e21_V_per_m2": -0.56, "asymmetry": 0.77, "isotope": "93Nb", "quadrupole_coupling_size_MHz": 4.31, "highest_NQR_line_MHz": 0.682}, "Nb2": {"Vzz_1e21_V_per_m2": null}, "Pt": {"Vzz_1e21_V_per_m2": 1.77, "asymmetry": 0.57, "Vzz_axis": "along b"}}}, "ground_state": {"method": "r²SCAN", "program": "dft", "energy_above_hull_meV_per_atom": 33, "magnetic_order": "none"}, "notes_on_the_results": {"notes": ["In 10²¹ V/m², Vzz comes out as −1.86 (asymmetry 0.15) at Ta3 and +0.2 (asymmetry 0.08) at Nb2. That isn't given as a value, since it changes much with the k-points.", "At Pt, a coarser mesh of k-points changes the gradient by 11%.", "By Löwdin's projections in the DFT code, Pt's d orbitals hold 8.75 electrons, and dxy + dx²−y² − (dxz + dyz)/2 − dz² is 0.00, with z along the axis of Vzz. These counts move charge from anions to cations, so they compare only between sites with like neighbours, and to about 0.03 electron. A positive imbalance makes Vzz more positive, but uneven p orbitals, which aren't counted, often outweigh it.", "The gradient at Pt is what is left of large parts that cancel.", "At Ta1, Ta2 and Nb1, a coarser mesh of k-points may change the gradient by up to a quarter, or by 0.04 × 10²¹ V/m² where it is small."]}, "run_times": {"this_property": ["r²SCAN single point with electric field gradients (12 atoms, 960 k-points): 3.6 min on 4 vCPUs (Intel Xeon).", "r²SCAN single point with electric field gradients on a coarser k-mesh as a check (12 atoms, 432 k-points): 75 s on 4 vCPUs (Intel Xeon).", "r²SCAN single point (12 atoms, 432 k-points): 13 s on 16 vCPUs (AMD EPYC).", "Together these used 23 vCPU-minutes."]}}